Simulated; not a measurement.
{"formula": "Sc2Cu4Zn3", "space_group": "C2/m", "property": "optical response and colour of a metal", "method": {"name": "r²SCAN", "program": "dft", "known_error": "In our tests on 21 metals, its reflectance near 633 nm missed the measured one by 4 percentage points in the median, but by 19 to 28 in copper, TiN and AuAl₂, and in an earlier test by 38 in VN."}, "notes": ["The spectrum is that of independent particles, without local fields or spin–orbit coupling. The free electrons' damping isn't calculated, but taken as 0.1 eV. The transitions between bands are smeared by 0.1 eV, and their lifetimes, which would smooth peaks and dips, are left out.", "A reflectance is a flat surface's at normal incidence, and the colour is that of its mirror reflection in daylight. They and ε are means over polarisations. The film is free-standing and has that mean ε, and the sunlight is AM1.5G. The sphere is far smaller than the wavelength, and a value for a range is a mean over photon energy. The dip is the lowest clear local minimum from 390 to 750 nm, and its place is only rough.", "r²SCAN puts the filled d bands of Cu too high, so any transitions from them begin too low, in a true metal by some tenths of an eV.", "The lowest plasmon is taken as the first energy at which ε₁ rises through zero with an ε₂ under 2, or under 5 if that zero is sharp. The strongest peak of energy loss can lie far higher. Over 8 eV ε₁ often grazes zero, so the plasmon can be many eV wide, and another zero could have counted. Its energy hasn't been tested against measurement."], "structure": {"cell": {"a": 7.469, "b": 4.356, "c": 8.034, "beta": 85.97}, "sites": [["Sc", "4i", 0.3497, 0, 0.7743], ["Cu", "4i", -0.0268, 0, 0.3542], ["Cu", "4i", 0.3233, 0, 0.0996], ["Zn", "2a", 0, 0, 0], ["Zn", "4i", 0.3058, 0, 0.4181]], "relaxed_in": "r²SCAN", "starting_structure": "a calculated one from the Alexandria database"}, "values": {"unscreened_plasma_energy_of_free_electrons_eV": 4.49, "least_unscreened_plasma_energy_over_polarisations_eV": 4.07, "polarisation_of_plasmon_and_onset": "in the direction in which the crystal conducts best", "lowest_plasmon_eV": 13.37, "interband_onset_eV": null, "reflectance_percent": {"450 nm": 38, "550 nm": 52, "633 nm": 63, "650 nm": 65}, "permittivity_at_633_nm": {"ε1": -9.0, "ε2": 13}, "dip_in_reflectance": {"wavelength_nm": 440, "reflectance_percent": 38}, "interband_ε2": {"0.5 eV": 85, "0.75 eV": 53, "1 eV": 33, "1.25 eV": 28, "1.5 eV": 21, "2 eV": 12, "3 eV": 9.9, "5 eV": 9.3}, "plasmonic_quality_−ε1/ε2_at_633_nm": 0.69, "colour_CIELAB": {"L*": 78, "a*": 4, "b*": 15, "C*": 16}, "sunlight_absorbed_by_an_opaque_piece_percent": 38, "daylight_through_a_10_nm_film_percent": 38, "width_of_hyperbolic_range_eV": 0.0, "absorption_of_a_small_sphere_in_water_um2_per_um3": {"400 to 700 nm": 23, "700 to 1350 nm": 5.0}, "mean_interband_ε2_from_800_to_2500_nm": 41}, "ground_state": {"method": "r²SCAN", "program": "dft", "energy_above_hull_meV_per_atom": 52, "magnetic_order": "none"}, "notes_on_the_results": {"notes": ["The free electrons' plasma energy is 4.49 eV (4.8 at 30° from a, 4.6 along b and 4.1 at 34° from c). The plasmon is given for light polarised in the direction in which the crystal conducts best. That polarisation's ε₁ first rises through zero at 2.79 eV, but with an ε₂ of 7.4 that is too damped to count as a plasmon. The lowest zero that is sharp, or has little loss, is the plasmon at 13.37 eV.", "Up to 8 eV, the mean ε₂ of the transitions between bands has a local peak of 13 at 4.3 eV. For light polarised in the direction in which the crystal conducts best, the ε₂ of the transitions between bands is already over 1 at 0.3 eV, the lowest energy that is looked at, so no onset is given. A clear window, in which it stays under 1 just above the plasmon, is looked for only where the plasmon lies under 5 eV.", "At 633 nm, depending on the polarisation, the reflectance runs from 58 to 67%, a contrast of 9 points.", "Between 0.5 and 5 eV, a small sphere of it in water absorbs with its most prominent peak at 2.59 eV, where its cross-section for each volume is 29 μm² per μm³ and ε is −1.7 + 7.2i for the polarisation that absorbs most. By 5 eV that cross-section has risen further, to 58. The sphere's plasmon needs ε₁ near −3.5 and a small ε₂.", "From 3.05 eV to 3.64 eV, ε₁ is negative for one polarisation and positive for another, and that is the widest of several such stretches. But to count as hyperbolic it has to be larger in size than ε₂ in both, and no such range is 0.05 eV wide. Within that stretch it comes nearest at 3.32 eV, where ε is −0.98 + 11i perpendicular to the ab plane and 3.6 + 10i along a."]}, "run_times": {"this_property": ["r²SCAN single point with independent-particle optics (9 atoms, 484 k-points, 120 bands, k·p interpolation between the k-points): 2.3 min on 4 vCPUs (AMD EPYC)."]}}